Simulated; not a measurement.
{"step": "CH3F* → CH3* + F*", "face": "γ-TiAl(110)", "about": "Part of a network of reactions for the thermal atomic layer deposition of TiAl on itself. The slab was cut from the crystal at rev-vdW-DF2's lattice (a = 2.808, c = 4.064 Å), and is 8.4 Å thick, with its lowest 57% of atoms held and Al outermost. Its indices are those of the usual four-atom cell, whose a is √2 times that one. In rev-vdW-DF2 it had the lowest surface energy, by only 1 to 3%, of 8 endings of 5 low-index faces that aren't polar, each in its smallest cell, at chemical potentials midway between those of the film's equilibria with its two neighbouring solids. In rev-vdW-DF2's tests of this slab with Cl, CO and an adatom, a finer k-mesh than the energies' moved an energy of adsorption by up to 0.02 eV (1.3%), a wider cell (where the site was the same) by 0.02 eV (1.4%), and more held layers by 0.09 eV (6.0%), where the percentages are of those energies' mean size. The film is taken to be this form of the crystal, though it may grow in another, or be amorphous. The clean slab has no moment in rev-vdW-DF2, but r²SCAN+rVV10 has a magnetic state that is 5 meV an atom lower, which isn't used.", "method": "Plane-wave PAW DFT in our DFT code. rev-vdW-DF2 made the structures and vibrations, from starts that learned potentials proposed, and r²SCAN+rVV10, optB88-vdW and RPBE are single points on those structures. optB88-vdW is close kin to rev-vdW-DF2, so their agreement shows little, and RPBE has no dispersion, so it binds large fragments too weakly. A star marks what is adsorbed. Each fragment is alone in its cell on a clean face, where a film that grows is crowded and rough. Energies are electronic, with no zero-point energy unless they say so. The slab is Al48Ti36, with its lowest 48 atoms held, in a cell of 1.37 nm² by 25 Å, with a dipole correction. Its k-mesh is 2×2 shifted for structures and 3×3 for energies, which are extrapolated from a Gaussian smearing of 0.2 eV. Each energy had a search for lower electronic states. rev-vdW-DF2's also tested for a magnet, and the other methods have spin only where it found one. Wavenumbers are with the slab held still, so by the reduced mass the stretch of a bond to one of its atoms is too low, by up to about half where that atom is much the lighter. Reactants and products are each at their lowest found, and apart, from runs that aren't among those timed here. Free molecules and solids were relaxed in rev-vdW-DF2 too, in cells and meshes of their own, and each method has one cutoff for them and the slab. Atoms count as bonded within 1.22 times the sum of their covalent radii plus 0.1 Å, and hollows of different stacking aren't told apart.", "search": "The learned potential PET-MAD began 18 scans and 40 guesses with the bonds half made, and refined the lowest, which it also tried at 24 other places. Another learned potential climbed from 32 copies of the lowest tops. DFT tried 4 of the lowest paths, and a lower one may exist. Moves between sites and conformers are taken to be faster than the step. One calculator jumped between all these structures, which is the likely cause of any warning on its trajectory's energy.", "known_errors": ["Against 15 barriers of small molecules on Ru, Rh, Ir and NiAl, derived from measurements (three are those of functionals that match molecular beams, one of them RPBE), the mean absolute error was 0.41 eV (46% of the mean size) in rev-vdW-DF2, 0.50 (55%) in r²SCAN+rVV10, 0.35 (39%) in optB88-vdW and 0.16 (18%) in RPBE. On average rev-vdW-DF2 put the 7 from the gas 0.56 eV (77%) too low, the 5 splittings on the surface 0.29 eV (31%) too low and the 3 recombinations 0.28 eV (22%) too high. In rev-vdW-DF2, 29 differences between them of over 0.2 eV (0.87 on average) were 58% off, and 86% had the right sign. So rev-vdW-DF2 missed our pass mark (0.2 eV and 25%, with differences under 50% off and 85% right in sign). RPBE met it. Trends between faces are barely tested. No measured case had a halogen, a precursor or a large ligand, or was on Mo or a silicide.", "A random 162 steps were searched again on PET-MAD alone, about three times as hard and from another seed. In rev-vdW-DF2 its top was over 0.1 eV lower (about 14% of a typical barrier) in 24, and that much higher in 11. Only 10 of the lower ones were converged saddles that lead to the products, and those were at most 0.5 eV lower.", "As a test of the program alone, VASP made r²SCAN+rVV10 single points on the same structures for 1099 steps of smaller fragments without spin. Its barriers differed from our DFT code's by a mean 0.004 eV (0.6% of their mean size), and by at most 0.03."], "outcome": "The top is a saddle that was converged on DFT's forces, with a negative curvature along its mode. DFT relaxations from its two sides gave the structures before and after it. Those could stop at 0.05 eV/Å, so either may be a shelf and no true minimum.", "top_above_the_reactants_eV": {"rev-vdW-DF2": 0.56, "r²SCAN+rVV10": 0.68, "optB88-vdW": 0.5, "RPBE": 0.54, "range": "0.18 eV, 32% of their mean size (0.18 eV without RPBE)"}, "top_above_the_free_molecule_eV": {"rev-vdW-DF2": 0.28, "r²SCAN+rVV10": 0.35, "optB88-vdW": 0.19, "RPBE": 0.58, "range": "0.39 eV, 111% of their mean size (0.16 eV without RPBE)", "signs": "agree"}, "reaction_energy_eV": {"rev-vdW-DF2": -1.72, "r²SCAN+rVV10": -1.72, "optB88-vdW": -1.81, "RPBE": -1.62, "range": "0.19 eV, 11% of their mean size (0.09 eV without RPBE)", "signs": "agree"}, "rates": {"about": "By transition-state theory, at kT/h over the highest in free energy of the top and the two sides, with no tunnelling, diffusion or count of equivalent paths. Where two fragments meet, a constant is per site, and is to be multiplied by both coverages. The adsorbate's atoms vibrate harmonically on a rigid slab, with imaginary modes and those under 50 cm⁻¹ raised to that, which understates the entropy of what is loosely bound.", "°C": [200, 300, 400], "forward": {"rev-vdW-DF2_zero_point_change_to_the_top_eV": -0.11, "rev-vdW-DF2_prefactor_over_the_top_at_300_°C_per_s": "6.4e+12", "log10_rate_constant_per_s": {"rev-vdW-DF2": [8.0, 8.9, 9.5], "r²SCAN+rVV10": [6.7, 7.8, 8.6], "optB88-vdW": [8.6, 9.4, 10.0], "RPBE": [8.2, 9.1, 9.7], "range": [1.9, 1.6, 1.4], "range_without_RPBE": [1.9, 1.6, 1.4]}}, "backward": {"rev-vdW-DF2_zero_point_change_to_the_top_eV": -0.01, "rev-vdW-DF2_prefactor_over_the_top_at_300_°C_per_s": "2.3e+13", "log10_rate_constant_per_s": {"rev-vdW-DF2": [-10.8, -6.5, -3.5], "r²SCAN+rVV10": [-12.1, -7.6, -4.5], "optB88-vdW": [-11.2, -6.9, -3.8], "RPBE": [-9.6, -5.5, -2.7], "range": [2.5, 2.1, 1.8], "range_without_RPBE": [1.3, 1.1, 1.0]}}, "from_the_gas": {"about": "Of an ideal gas that is trapped at every collision, and then either leaves or takes this step, on 15 sites a nm².", "collisions_per_site_and_s_at_10_Pa": [14000.0, 13000.0, 12000.0], "log10_chance_per_collision": {"rev-vdW-DF2": [-4.2, -3.6, -3.1], "r²SCAN+rVV10": [-4.9, -4.2, -3.6], "optB88-vdW": [-3.2, -2.8, -2.4], "RPBE": [-7.3, -6.2, -5.3], "range": [4.1, 3.4, 2.9], "range_without_RPBE": [1.7, 1.4, 1.2]}}}, "in_rev-vdW-DF2": {"apart": {"CH3F*": "F to 1 Al", "CH3*": "C to 1 Al", "F*": "F to 2 Al"}, "along_the_path": {"before": {"eV_against_the_top_on_the_structures_mesh": -0.52, "parting_C1–F5_Å": 1.44, "bonded": "F to 1 Al"}, "top": {"eV_against_the_top_on_the_structures_mesh": 0.0, "parting_C1–F5_Å": 1.9, "bonded": "F to 1 Al"}, "after": {"eV_against_the_top_on_the_structures_mesh": -2.14, "parting_C1–F5_Å": 3.28, "bonded": "C to 1 Al; F to 1 Al"}}, "at_the_top": {"bonds_to_the_slab_Å": {"F5–Al(s)": [1.81]}, "own_bonds_Å": {"C1–H2": 1.09, "C1–H3": 1.09, "C1–H4": 1.09}, "bader_charge_e": -0.48, "bader_charges_e": {"C1": 0.09, "H2": 0.07, "H3": 0.08, "H4": 0.07, "F5": -0.79}, "work_function_eV": {"clean": 4.29, "with_it": 3.99}, "moment_of_the_cell_μB": 0.19, "largest_move_of_a_slab_atom_Å": 0.19, "wavenumbers_cm-1": "459i 48 59 75 85 127 357 675 692 998 1371 1372 3017 3186 3204", "structure_Å": "C1 0.00 0.00 3.16; H2 0.76 0.76 3.33; H3 -0.15 -0.76 3.91; H4 -0.83 0.24 2.49; F5 1.00 -1.11 1.99; Al(s) 1.02 -0.99 0.19"}}, "notes": ["No barrier was sought between the gas and its adsorbed state."], "doubts": ["Some of these results are doubtful; see the notes after them."], "notes_on_the_results": {"doubts": ["The top has a moment, but r²SCAN+rVV10 would make the whole slab a magnet. So that method ran without spin, and its energy includes rev-vdW-DF2's change with spin, of -0.02 eV.", "The top has a moment in RPBE that differs from rev-vdW-DF2's by over 2 μB, so that energy may include the slab's own magnetism.", "The top had the program's warning on its electronic state: unconfirmed state."]}, "run_times": ["a search for a fragment's poses with the learned potential PET-MAD (89 atoms): 280 s on 16 vCPUs (AMD EPYC).", "a search for a step's saddles with the learned potential PET-MAD (89 atoms): 783 s on 16 vCPUs (AMD EPYC).", "rev-vdW-DF2 search for a saddle and its ends in our DFT code, with the learned potential PET-MAD choosing the steps, 3 runs (89 atoms): 805 to 5,567 s each on 16 vCPUs (AMD EPYC, Intel Xeon).", "rev-vdW-DF2 relaxation of a slab in our DFT code (84 atoms): 24 s on 16 vCPUs (AMD EPYC).", "rev-vdW-DF2 single point on a slab in our DFT code, with a search for lower electronic states, 6 runs (84 to 89 atoms): 22 to 353 s each on 16 vCPUs (AMD EPYC, Intel Xeon).", "r²SCAN+rVV10 single point on a slab in our DFT code, with a search for lower electronic states, 3 runs (84 to 89 atoms): 85 to 185 s each on 16 vCPUs (AMD EPYC).", "optB88-vdW single point on a slab in our DFT code, with a search for lower electronic states, 3 runs (84 to 89 atoms): 35 to 400 s each on 16 vCPUs (AMD EPYC, Intel Xeon).", "RPBE single point on a slab in our DFT code, with a search for lower electronic states, 3 runs (84 to 89 atoms): 26 to 1,501 s each on 16 vCPUs (AMD EPYC, Intel Xeon).", "searches for saddles and their ends with a learned potential, and not DFT (89 atoms): 43 s on one shared H100.", "rev-vdW-DF2 force constants of an adsorbate by finite differences in our DFT code, 2 runs (89 atoms): 548 to 813 s each on 16 vCPUs (AMD EPYC)."]}